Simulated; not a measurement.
{"formula": "K2Ge3Br8", "space_group": "C2/m", "property": "electric field gradients and quadrupole couplings", "method": {"name": "r²SCAN+rVV10", "program": "dft", "known_error": "In our tests on 74 crystals, 83 quadrupole couplings of various elements lay typically 10% from the measured ones, and within 25% four times in five, though small ones can be far off."}, "notes": ["The gradients are for atoms at rest. Vzz is the tensor's principal value of largest size. A coupling is the size of eQVzz/h, for the isotope's tabulated quadrupole moment Q (Stone, IAEA, INDC(NDS)-0833, 2021). A site's number counts its element's sites in the structure's order.", "The remaining notes are on the crystal's structure and ground state.", "The gap of a halide in r²SCAN+rVV10 is typically 25 to 35% too narrow, by our tests."], "values": {"sites": {"K": {"Vzz_1e21_V_per_m2": -1.27, "asymmetry": 0.05, "isotope": "39K", "quadrupole_coupling_size_MHz": 1.85, "highest_NQR_line_MHz": 0.925}, "Ge1": {"Vzz_1e21_V_per_m2": 1.34, "asymmetry": 0.16, "isotope": "73Ge", "quadrupole_coupling_size_MHz": 6.37, "highest_NQR_line_MHz": 1.06}, "Ge2": {"Vzz_1e21_V_per_m2": 1.05, "asymmetry": 0.43, "isotope": "73Ge", "quadrupole_coupling_size_MHz": 4.99, "highest_NQR_line_MHz": 0.819}, "Br1": {"Vzz_1e21_V_per_m2": 5.68, "asymmetry": 0.04, "Vzz_axis": "towards a neighbouring Ge", "isotope": "79Br", "quadrupole_coupling_size_MHz": 42.4, "highest_NQR_line_MHz": 21.2}, "Br2": {"Vzz_1e21_V_per_m2": -23.1, "asymmetry": 0.05, "Vzz_axis": "at 90° to its shortest bond (to Ge)", "isotope": "79Br", "quadrupole_coupling_size_MHz": 172, "highest_NQR_line_MHz": 86.3}, "Br3": {"Vzz_1e21_V_per_m2": -15.8, "asymmetry": 0.12, "Vzz_axis": "at 88° to its shortest bond (to Ge)", "isotope": "79Br", "quadrupole_coupling_size_MHz": 118, "highest_NQR_line_MHz": 59.0}}}, "structure": {"cell": {"a": 15.672, "b": 8.075, "c": 7.135, "beta": 107.25}, "sites": [["K", "4i", 0.2584, 0, 0.8268], ["Ge", "2a", 0, 0, 0], ["Ge", "4h", 0, 0.2584, 0.5], ["Br", "4i", 0.1134, 0, 0.3893], ["Br", "4i", 0.3923, 0, 0.5584], ["Br", "8j", 0.1039, 0.2436, 0.8935]], "relaxed_in": "r²SCAN+rVV10", "starting_structure": "a calculated one from the Alexandria database"}, "ground_state": {"method": "r²SCAN+rVV10", "program": "dft", "energy_above_hull_meV_per_atom": 41, "magnetic_order": "none"}, "notes_on_the_results": {"notes": ["By Löwdin's projections, Br1's p orbital along the axis of Vzz holds 1.76 electrons, and the two across it 1.81 each on average; Br2's p orbital along the axis of Vzz holds 1.94 electrons, and the two across it 1.70 each on average; Br3's p orbital along the axis of Vzz holds 1.93 electrons, and the two across it 1.75 each on average. These counts move charge from anions to cations, so they compare only between sites with like neighbours, and to about 0.03 electron. In our tests such counts followed large changes of a gradient, but not always those of about 10%."]}, "run_times": {"this_property": ["r²SCAN+rVV10 single point with electric field gradients (13 atoms, 100 k-points): 13 s on 16 vCPUs (Intel Xeon).", "r²SCAN+rVV10 single point (13 atoms, 100 k-points): 22 s on 16 vCPUs (Intel Xeon).", "Together these used 9.3 vCPU-minutes."]}}